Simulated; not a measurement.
{"formula": "SrPt6B4", "space_group": "P-3m1", "property": "optical response and colour of a metal", "method": {"name": "r²SCAN", "program": "dft", "known_error": "In our tests on 21 metals, its reflectance near 633 nm missed the measured one by 4 percentage points in the median, but by 19 to 28 in copper, TiN and AuAl₂, and in an earlier test by 38 in VN."}, "notes": ["The spectrum is that of independent particles, without local fields or spin–orbit coupling. The free electrons' damping isn't calculated, but taken as 0.1 eV. The transitions between bands are smeared by 0.1 eV, and their lifetimes, which would smooth peaks and dips, are left out.", "A reflectance is a flat surface's at normal incidence, and the colour is that of its mirror reflection in daylight. They and ε are means over polarisations. The film is free-standing and has that mean ε, and the sunlight is AM1.5G. The sphere is far smaller than the wavelength, and a value for a range is a mean over photon energy. The dip is the lowest clear local minimum from 390 to 750 nm, and its place is only rough.", "The lowest plasmon is taken as the first energy at which ε₁ rises through zero with an ε₂ under 2, or under 5 if that zero is sharp. The strongest peak of energy loss can lie far higher. Over 8 eV ε₁ often grazes zero, so the plasmon can be many eV wide, and another zero could have counted. Its energy hasn't been tested against measurement."], "structure": {"cell": {"a": 6.152, "c": 5.277}, "sites": [["Sr", "1a", 0, 0, 0], ["Pt", "6i", 0.4822, 0.5178, 0.2509], ["B", "2d", "1/3", "2/3", 0.573], ["B", "2d", "1/3", "2/3", 0.9248]], "relaxed_in": "r²SCAN", "starting_structure": "a calculated one from the Materials Project"}, "values": {"unscreened_plasma_energy_of_free_electrons_eV": 4.26, "least_unscreened_plasma_energy_over_polarisations_eV": 4.07, "polarisation_of_plasmon_and_onset": "along c", "lowest_plasmon_eV": 15.82, "interband_onset_eV": null, "reflectance_percent": {"450 nm": 37, "550 nm": 45, "633 nm": 51, "650 nm": 50}, "permittivity_at_633_nm": {"ε1": -2.6, "ε2": 19}, "dip_in_reflectance": {"wavelength_nm": 720, "reflectance_percent": 45}, "interband_ε2": {"0.5 eV": 24, "0.75 eV": 12, "1 eV": 11, "1.25 eV": 13, "1.5 eV": 15, "2 eV": 17, "3 eV": 8.0, "5 eV": 7.7}, "plasmonic_quality_−ε1/ε2_at_633_nm": 0.14, "colour_CIELAB": {"L*": 73, "a*": 1, "b*": 10, "C*": 10}, "sunlight_absorbed_by_an_opaque_piece_percent": 48, "daylight_through_a_10_nm_film_percent": 35, "width_of_hyperbolic_range_eV": 0.0, "absorption_of_a_small_sphere_in_water_um2_per_um3": {"400 to 700 nm": 19, "700 to 1350 nm": 8.9}, "mean_interband_ε2_from_800_to_2500_nm": 14}, "ground_state": {"method": "r²SCAN", "program": "dft", "energy_above_hull_meV_per_atom": 35, "magnetic_order": "none"}, "notes_on_the_results": {"notes": ["The free electrons' plasma energy is 4.26 eV (4.1 across c and 4.6 along c). The plasmon is given for light polarised along c, where the crystal conducts best. That polarisation's ε₁ first rises through zero at 1.67 eV, but with an ε₂ of 4.0 that is too damped to count as a plasmon. With such a loss a zero counts only if its width is under a fifth of its energy, and this one's width is 0.37 eV. The lowest zero that is sharp, or has little loss, is the plasmon at 15.82 eV.", "Up to 8 eV, the mean ε₂ of the transitions between bands has a local peak of 21 at 1.8 eV. For light polarised along c, the ε₂ of the transitions between bands is already over 1 at 0.3 eV, the lowest energy that is looked at, so no onset is given. A clear window, in which it stays under 1 just above the plasmon, is looked for only where the plasmon lies under 5 eV.", "At 633 nm, by axis, ε is −5.0 + 25i across c and 2.2 + 6.7i along c. Depending on the polarisation, it reflects 61% across c and 30% along c, a contrast of 31 points.", "Between 0.5 and 5 eV, a small sphere of it in water absorbs with its most prominent peak at 1.52 eV, where its cross-section for each volume is 18 μm² per μm³ and ε is −3.4 + 3.8i for the polarisation that absorbs most. By 5 eV that cross-section has risen further, to 45. The sphere's plasmon needs ε₁ near −3.5 and a small ε₂.", "From 1.88 eV to 2.76 eV, ε₁ is negative for one polarisation and positive for another, and that is the widest of several such stretches. But to count as hyperbolic it has to be larger in size than ε₂ in both, and no such range is 0.05 eV wide. Within that stretch it comes nearest at 2.12 eV, where ε is −5.9 + 17i across c and 3.2 + 5.4i along c."]}, "run_times": {"this_property": ["r²SCAN single point with independent-particle optics (11 atoms, 384 k-points, 154 bands, k·p interpolation between the k-points): 2.1 min on 4 vCPUs (AMD EPYC)."]}}